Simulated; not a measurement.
{"formula": "Cs2NaCrF6", "space_group": "R-3m", "property": "lattice thermal conductivity", "of": {"temperature_K": 600}, "method": {"name": "the phonons' Boltzmann equation with three-phonon, four-phonon and isotope scattering but none by spins, and wave-like tunnelling between branches, on forces from r²SCAN+U", "program": "The DFT code, phono3py 4.13 and FourPhonon 1.3, with our own scripts for the force constants", "known_error": "In our tests near 300 K, some in PBEsol, crystals that were too anharmonic for this method or had imaginary modes came out at 0.3 to 4 times the measured value."}, "notes": ["The forces are those of the ferromagnetic state that was calculated, at 0 K. Heat that the spins carry is left out, and so is their scattering of phonons. That scattering would lower the lattice's part, above all where the spins are disordered. In our test at 300 K, MnF₂, MnO and MnTe, and NiO and Fe₂O₃ with a U, came out at 0.7 to 1.4 times their measured conductivities, but Cr₂O₃ at 3.4 times.", "An element's sites are numbered in the order in which the structure lists them.", "Wavevectors q are in the reciprocal axes of the conventional cell.", "The remaining notes are on the crystal's structure and ground state.", "In our tests on five chlorides and bromides, the gap in r²SCAN with a U was up to 1.5 eV too narrow. We have tested no fluoride, whose gap may be several eV too narrow.", "r²SCAN+U can choose the wrong magnetic order, or give one to a crystal that really has none."], "caution": "Some of these results are doubtful; see the notes after them.", "structure": {"cell": {"a": 6.232, "c": 30.254}, "sites": [["Cs", "6c", 0, 0, 0.1279], ["Cs", "6c", 0, 0, 0.2822], ["Na", "6c", 0, 0, 0.4033], ["Cr", "3a", 0, 0, 0], ["Cr", "3b", 0, 0, 0.5], ["F", "18h", 0.142, 0.858, 0.4617], ["F", "18h", 0.1471, 0.8529, 0.0362]], "relaxed_in": "r²SCAN+U (U = 1 eV on Cr)", "starting_structure": "a measured one from the Crystallography Open Database"}, "values": {"conductivity_W_per_m_K": null}, "ground_state": {"method": "r²SCAN+U", "program": "dft", "energy_above_hull_meV_per_atom": 0, "magnetic_order": "ferromagnetic", "kind_of_order_is_decided_in_this_method": false}, "notes_on_the_results": {"notes": ["The conductivity isn't settled, since in displacements as large as thermal motion's at 600 K the cubic forces are 31.1% of the harmonic ones, and we trust force constants of the lattice at rest only up to 30%. The fitted force constants give no imaginary phonon.", "Its phonons' widths are on average 12.0% of their frequencies, where we trust this perturbation theory only up to 8%. Without four-phonon scattering, whose calculated rates are unsure once they are so high, the mean width would be 5.5%. The solution itself came to 0.76 W/(m K), as a mean over directions. That and the figures below may be far off, and count as no values. In our tests, crystals that were too anharmonic mostly came out at 0.4 to 0.9 times their measured conductivities, but CuI at 4 times. The force constants were fitted to the forces in 70 randomly displaced supercells, with Born charges found by perturbation theory with PBEsol+U, on the crystal as relaxed in that, with a U of 2.8 eV on Cr.", "By direction, the solution came to 0.78 W/(m K) in the plane of a and b, and 0.72 along c.", "The heat capacity is 2.36 MJ/(m³ K). In displacements as large as classical thermal motion's, the cubic forces are 31% of the harmonic ones. The strongest bonds set that figure, which says little of a loosely held atom. Over all the modes, most of which carry little heat, the phonons' widths are on average 12.0% of their frequencies, and would be 5.5% without four-phonon scattering. Four-phonon collisions make 20% of the scattering of those that carry the heat.", "Half of the heat is carried by phonons below 35 cm⁻¹, and nine tenths below 81, in a spectrum that reaches 568 and whose widest gap runs from 327 to 419. Half is carried by free paths of over 9.8 nm, in modes that hold 0.47% of the heat capacity. Half is carried by phonons that are faster than 2.0 km/s, and half by those that live longer than 4.6 ps. These medians follow whichever modes still carry the heat, so more scattering can raise them.", "By frequency, in steps of 25 cm⁻¹ from zero, the shares of the heat are 27, 51, 11, 3, 2, 1, 0, 0, 1 and 0%, with 5% above 250. By branch, counted from the lowest at each wavevector, the first 6 carry 25, 26, 27, 3, 3 and 1%, and the other 54 together 15%.", "These are the 8 modes with the largest shares of the heat on this mesh of 441 wavevectors, each with its number of equivalent wavevectors, its frequency, speed and lifetime, and their joint share: branch 3 at q = (1/7, 0, 0), ×6, 33 cm⁻¹, 3.6 km/s, 7.3 ps, 7.3%; branch 3 at q = (0, 1/7, 1/3), ×6, 37 cm⁻¹, 3.6 km/s, 4.9 ps, 4.2%; branch 3 at q = (1/7, 0, 1/3), ×6, 35 cm⁻¹, 3.4 km/s, 5.3 ps, 4.0%; branch 3 at q = (0, 0, 1/3), ×2, 14 cm⁻¹, 3.9 km/s, 31 ps, 4.0%; branch 1 at q = (1/7, 0, 0), ×6, 18 cm⁻¹, 2.0 km/s, 10 ps, 3.2%; branch 1 at q = (1/7, 0, 1/3), ×6, 21 cm⁻¹, 2.1 km/s, 9.2 ps, 2.7%; branch 2 at q = (0, 1/7, 1/3), ×6, 19 cm⁻¹, 2.0 km/s, 9.8 ps, 2.5%; branch 2 at q = (1/7, 0, 0), ×6, 19 cm⁻¹, 2.1 km/s, 7.4 ps, 2.5%. The modes nearest Γ also stand for the longer waves that the mesh misses, so their shares, and those of the lowest frequencies, depend on the mesh. The four-phonon rates are sampled at random, so the lifetime and share of a mode that is scattered mostly that way can be far off.", "It would be 20% higher without four-phonon scattering, the same with one isotope of each element, and the same by relaxation times, which treat every collision as resisting the flow. Tunnelling between modes gives 38% of it, or 0.29 W/(m K), which is left out of the shares of the heat above. Our own correction for the longest sound waves, which phono3py's mesh samples poorly, gives 8% of the conductivity. In grains of 100 nm, whose walls scatter every phonon, it is 0.70 W/(m K), or 92% as much. That includes 0.29 W/(m K) of tunnelling, which was calculated again with the walls' scattering added to the modes' widths. Of the heat in those grains, tunnelling aside, half is carried below 36 cm⁻¹ and nine tenths below 98, and the lowest three branches carry 75%. With tunnelling, the conductivity within such a grain is 0.72 W/(m K) along a, 0.72 along b and 0.67 along c. Tunnelling isn't calculated again for the mean values without four-phonon scattering and with one isotope of each element, but is held at 0.29 W/(m K).", "By the fitted force constants, the lowest optical mode at Γ is 56 cm⁻¹, moving the atoms mostly perpendicular to c, with 75% of its kinetic energy on Cs (40% on Cs1 and 35% on Cs2) and 16% on F; and the lowest mode of the waves that double the cell, at q = (0, 0, 3/2), is 33 cm⁻¹, moving the atoms mostly perpendicular to c, with 61% of its kinetic energy on Cs (56% on Cs2) and 23% on F (21% on F2). Under 40 cm⁻¹ the fit can be off by tens of cm⁻¹, and can hide a weak instability. A mode can be low because its atoms are heavy, so these shares needn't show which atom is held most loosely.", "At 600 K its phonons are strongly damped. Heat then also shifts their frequencies, which is left out, and can change the value by a third or more.", "A separate calculation of its harmonic spectrum, by frozen waves, found no imaginary mode at its own wavevectors.", "The remaining notes are on the crystal's structure and ground state.", "The magnetic order is undecided, since the lowest states are too close to rank with confidence."]}, "run_times": {"this_property": ["Drawing of randomly displaced supercells: 2 s on 4 vCPUs (AMD EPYC).", "r²SCAN+U single point, 74 runs (spin-polarised): from 10 s (60 atoms, 2 k-points) to 78 s (100 atoms, 6 k-points) on 16 vCPUs, summing to 31 min.", "PBEsol+U single point, 2 runs (20 atoms, spin-polarised): 12 s (32 k-points) and 23 s (108 k-points) on 4 vCPUs (AMD EPYC).", "PBEsol+U relaxation (20 atoms, 32 k-points, spin-polarised, 5 steps): 10 s on 16 vCPUs (AMD EPYC).", "PBEsol+U single point with band energies, 2 runs (20 atoms, 108 k-points, spin-polarised): 12 s (bands at 41 k-points) and 12 s (bands at 20 k-points) on 16 vCPUs (AMD EPYC).", "PBEsol+U DFPT permittivity and Born charges with their ground state (20 atoms, 32 k-points, further k-points of its own for the field's response, spin-polarised): 23 s on 16 vCPUs (AMD EPYC).", "phono3py and FourPhonon, phonon Boltzmann transport with three-phonon scattering and randomly sampled four-phonon processes, after a fit of force constants to given forces (20 atoms, 441 three-phonon q-points): 5.7 min on 16 vCPUs (AMD EPYC).", "Together these used 10 vCPU-hours."]}}